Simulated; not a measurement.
{"formula": "CuMnSbS4", "space_group": "Imma", "property": "magnetic ground state among collinear orders", "method": {"name": "r²SCAN", "program": "dft", "known_error": "On metals of V to Ni other than oxides and halides in our tests, it told rightly whether a magnet has a net moment or is an antiferromagnet in 82 of 96, made strong magnets' net moments 14% too large on average, and gave moments to 13 of 22 that have no magnetic order. Its competing phases and elements may have used any of our builds. Put on one zero, their energies agreed within 0.13 meV per atom in nine of ten, but about one magnetic run in fifty ended in another state."}, "notes": ["The moments are spins alone, and a site's is that within a sphere whose radius is about 0.4 of its atom's shortest bond.", "A label such as S1 counts that element's sites, in the structure's order.", "The values with spin–orbit coupling rest on a further run, with no atom moved and the spins started along c. All the others leave it out.", "The polarisation is averaged over about 0.1 eV.", "Moments that are too large can reverse the polarisation's sign, as they do in iron.", "In our tests r²SCAN made most magnetic metals' net moments too large, a few by over half. A weak moment can be several times too large, and even a large one may not be real.", "Without a U, r²SCAN can turn an insulating sulfide or selenide with moments into a metal, as r²SCAN did GaV₄S₈ in our tests, though most such metals had no gap in HSE06 either."], "caution": "Some of these results are doubtful; see the notes after them.", "values": {"magnetic_order": "ferromagnetic", "kind_of_order_is_decided_in_this_method": true, "net_moment_μB_per_formula_unit": 3.94, "magnetisation_T": 0.33, "site_moments_μB": {"Cu": -0.09, "Mn": 3.96, "S1": -0.06}, "spin_polarisation_at_fermi_level_percent": 34, "with_spin_orbit": {"sizes_of_spin_moments_μB": {"Mn": 3.95}, "net_spin_moment_μB_per_formula_unit": 3.88}, "without_it_on_the_same_k_points": {"sizes_of_spin_moments_μB": {"Mn": 3.95}, "net_spin_moment_μB_per_formula_unit": 3.88}, "list_of_orders": [{"order": "parallel spins", "energy_meV_per_magnetic_atom": 0}, {"order": "spins opposed in none of the Mn–Mn pairs at 3.59 Å, 1/4 at 6.40 Å and half at 7.28 Å", "energy_meV_per_magnetic_atom": 27}, {"order": "spins opposed in half of the Mn–Mn pairs at 3.59 Å, half at 6.40 Å and none at 7.28 Å", "energy_meV_per_magnetic_atom": 49}, {"order": "spins opposed in none of the Mn–Mn pairs at 3.59 Å, all at 6.40 Å and none at 7.28 Å", "energy_meV_per_magnetic_atom": 52}, {"order": "spins opposed in all of the Mn–Mn pairs at 3.59 Å, all at 6.40 Å and none at 7.28 Å", "energy_meV_per_magnetic_atom": 55}]}, "structure": {"cell": {"a": 7.172, "b": 7.283, "c": 10.529}, "sites": [["Cu", "4e", 0, 0.25, 0.6414], ["Mn", "4c", 0.25, 0.25, 0.25], ["Sb", "4a", 0, 0, 0], ["S", "8h", 0, 0.0168, 0.2458], ["S", "8i", 0.2398, 0.25, 0.4941]], "relaxed_in": "r²SCAN", "starting_structure": "a calculated one from the Alexandria database"}, "ground_state": {"method": "r²SCAN", "program": "dft", "energy_above_hull_meV_per_atom": 43}, "notes_on_the_results": {"notes": ["By their coarse meshes of k-points, the list's energies can be several meV off.", "This is the lowest state found from nine collinear starts. The list's distances and energies, per Mn, are from rougher runs with fewer k-points, on the structure relaxed from parallel spins. With the two compared states relaxed and with the full k-points, the best other state of short period (spins opposed in none of the pairs at 3.59 Å, all at 6.40 Å and none at 7.28 Å) lies 45 meV per Mn higher. An order that turns over less often, as with two layers up and two down, or unevenly, as with one spin in four, lies closer to parallel spins, at +25 meV per Mn with the full k-points, but isn't counted as the best other state. At least one more order whose period is longer than the shortest in its direction lies closer too, and isn't counted either. The list leaves out further states, from +59 up."]}}